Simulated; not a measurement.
{"formula": "InGaSn2S5", "space_group": "Cmc2_1", "property": "orbital make-up of the electronic states", "method": {"name": "r²SCAN+rVV10, with Löwdin's projections of the states", "program": "our DFT code", "known_error": "In our tests on 61 crystals, our DFT code and VASP agreed within 0.05 eV on a centre and 1 point on a share nine times in ten, but another choice of orbitals often changes a share by 10 to 60% of itself, and typically moves a centre by 0.1 eV, or by 0.3 for an early metal's d and 0.7 for a metal's p."}, "notes": ["Our DFT code projects the states on free atoms' orbitals, made orthogonal by Löwdin's method, and our own script averages over energy, so counts and shares are approximate.", "A shell's centre is the mean energy of the middle 80% of its filled states, over all its element's atoms, and its marks are the means around their 10% and 90% points. Its count includes its share of the bonds, so a formally empty shell has one too.", "Energies are from the valence-band top, and states are counted down to −17 eV. A shell may have gaps between its marks, so its centre is a mean and needn't be a level. Weight in a distant band can pull a mark far out, and the centre too.", "The shares of the highest filled and the lowest empty state are means over any states that are degenerate with them. Those within 0.3 eV can differ, since a flatter band nearby can outweigh that state.", "The rest of the states lies in shells that aren't named, such as most elements' outer s, or in no orbital, as between the atoms.", "These states are calculated without spin–orbit coupling, which would split In 5p and Sn 5p."], "caution": "The crystal's structure or ground state is in some doubt; see the notes after the results.", "values": {"filled_shells": {"In 5s": {"electrons_per_atom": 0.9, "centre_eV": -6.81, "lower_mark_eV": -13.7, "upper_mark_eV": -4.0}, "In 5p": {"electrons_per_atom": 1.5, "centre_eV": null, "lower_mark_eV": null, "upper_mark_eV": -2.5}, "Ga 4s": {"electrons_per_atom": 1.0, "centre_eV": -8.34, "lower_mark_eV": -14.4, "upper_mark_eV": -5.2}, "Ga 4p": {"electrons_per_atom": 1.7, "centre_eV": null, "lower_mark_eV": null, "upper_mark_eV": -2.8}, "Sn 5s": {"electrons_per_atom": 1.8, "centre_eV": -5.68, "lower_mark_eV": -8.9, "upper_mark_eV": -1.0}, "Sn 5p": {"electrons_per_atom": 1.6, "centre_eV": null, "lower_mark_eV": null, "upper_mark_eV": -1.4}, "S 3p": {"electrons_per_atom": 4.6, "centre_eV": -3.31, "lower_mark_eV": -6.4, "upper_mark_eV": -1.5}}, "shares_within_0.3_eV_of_the_valence_band_top_percent": {"S 3p": 57, "Sn 5s": 28, "Sn 5p": 8, "In 5p": 1, "In 5s": 1, "Ga 4p": 1, "the rest": 4}, "shares_within_0.3_eV_of_the_conduction_band_bottom_percent": {"Sn 5p": 48, "In 5s": 22, "S 3p": 18, "In 5p": 2, "Ga 4p": 1, "Sn 5s": 1, "the rest": 8}, "shares_of_the_highest_filled_state_percent": {"S 3p": 56, "Sn 5s": 29, "Sn 5p": 5, "In 5p": 2, "Ga 4p": 1, "In 5s": 1, "the rest": 5}, "shares_of_the_lowest_empty_state_percent": {"Sn 5p": 47, "In 5s": 27, "S 3p": 18, "Ga 4p": 2, "Sn 5s": 1, "In 5p": 1, "the rest": 5}}, "structure": {"cell": {"a": 3.765, "b": 17.27, "c": 12.643}, "sites": [["In", "4a", 0, 0.1982, 0], ["Ga", "4a", 0, 0.4501, 0.4009], ["Sn", "4a", 0, 0.127, 0.2977], ["Sn", "4a", 0, 0.1377, 0.6431], ["S", "4a", 0, 0.0384, 0.0069], ["S", "4a", 0, 0.2939, 0.646], ["S", "4a", 0, 0.3201, 0.3589], ["S", "4a", 0, 0.3484, 0.997], ["S", "4a", 0, 0.479, 0.7529]], "relaxed_in": "r²SCAN+rVV10", "starting_structure": "a calculated one from the Alexandria database"}, "ground_state": {"method": "r²SCAN+rVV10", "program": "our DFT code", "energy_above_hull_meV_per_atom": 18, "magnetic_order": "none"}, "notes_on_the_results": {"notes": ["Part of In 5p lies far down, among the s bands, which pull its lower mark down to −13.9 eV, and can pull its centre too, which comes out at −7.23 eV, so neither is given as a value.", "Part of Ga 4p lies far down, among the s bands, which pull its lower mark down to −13.7 eV, and can pull its centre too, which comes out at −7.20 eV, so neither is given as a value.", "Part of Sn 5p lies far down, among the s bands, which pull its lower mark down to −12.9 eV, and can pull its centre too, which comes out at −4.46 eV, so neither is given as a value.", "The remaining notes are on the crystal's structure and ground state.", "At its size, the gap in r²SCAN+rVV10 is typically 20 to 40% too narrow, by our tests, and can be under half the real one."]}, "run_times": {"this_property": ["Our DFT code, r²SCAN+rVV10 single point with density of states (18 atoms, 192 k-points, 1,125-point k-mesh for the density of states): 2.3 min on 16 vCPUs (AMD EPYC)."]}}